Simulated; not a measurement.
{"formula": "Ba5Mo2O10", "space_group": "Cc", "property": "orbital make-up of the electronic states", "method": {"name": "r²SCAN+U (U = 2.7 eV on Mo), with Löwdin's projections of the states", "program": "our DFT code", "known_error": "In our tests on eleven compounds of Cr to Ni, VASP's U, which acts on other orbitals than our DFT code's, gave the d states 1 to 9 points more of the valence edge, in one made the lowest empty state another band's, and moved the d states' centre up by up to 0.4 eV and the anion's p down by up to 0.6 in the five where those were compared, while another choice of orbitals often changes a share by 10 to 60% of itself."}, "notes": ["Our DFT code projects the states on free atoms' orbitals, made orthogonal by Löwdin's method, and our own script averages over energy, so counts and shares are approximate.", "A shell's centre is the mean energy of the middle 80% of its filled states, over all its element's atoms, and its marks are the means around their 10% and 90% points. Its count includes its share of the bonds, so a formally empty shell has one too.", "What a shell has below the lowest energy that is counted, as in the 2s bands of N, O and F, is left out, so its count can be short.", "Energies are from the valence-band top, and states are counted down to −12 eV, or −17 for Ba 5p. A shell may have gaps between its marks, so its centre is a mean and needn't be a level. Weight in a distant band can pull a mark far out, and the centre too.", "The U lowers the filled states of the shell that it acts on and raises the empty ones, so these figures depend on its size.", "The shares of the highest filled and the lowest empty state are means over any states that are degenerate with them. Those within 0.3 eV can differ, since a flatter band nearby can outweigh that state.", "The rest of the states lies in shells that aren't named, such as most elements' outer s, or in no orbital, as between the atoms. Most metals' empty p shells aren't projected on, so their neighbours' counts and shares take in part of that weight.", "The empty d shell of Ba is projected on for the shares, and not for the counts.", "The d shell of Ba is wide enough to take in part of the neighbours' states, so its weight in the filled states can be too high.", "These states are calculated without spin–orbit coupling, which would split Ba 5p.", "The remaining notes are on the crystal's structure and ground state.", "The gap in r²SCAN+U may be too narrow, but a U on Mo or W can also open a gap in a crystal that is really a metal.", "r²SCAN+U can choose the wrong magnetic order, or give one to a crystal that really has none.", "A U can give moments to a compound with one d electron that really has none, as it does the metal SrVO₃, and VO₂, whose ions really pair."], "caution": "The crystal's structure or ground state is in some doubt; see the notes after the results.", "structure": {"cell": {"a": 6.073, "b": 10.513, "c": 17.877, "beta": 90.46}, "sites": [["Ba", "4a", 0, 0, 0], ["Ba", "4a", 0.0042, -0.0027, 0.2283], ["Ba", "4a", 0.0137, 0.3365, 0.1156], ["Ba", "4a", 0.0079, 0.3164, 0.8825], ["Ba", "4a", 0.0249, 0.3458, 0.3451], ["Mo", "4a", 0.0117, 0.333, 0.5349], ["Mo", "4a", 0.4984, 0.1658, 0.1919], ["O", "4a", 0.2181, 0.4185, 0.6145], ["O", "4a", 0.2468, 0.2428, 0.4948], ["O", "4a", 0.234, 0.2732, 0.7454], ["O", "4a", 0.2493, 0.231, 0.2424], ["O", "4a", 0.2805, 0.098, 0.1085], ["O", "4a", 0.3033, 0.2594, 0.9726], ["O", "4a", 0.431, 0.4283, 0.364], ["O", "4a", 0.4908, 0.3153, 0.1175], ["O", "4a", 0.461, 0.0068, 0.2458], ["O", "4a", 0.4877, 0.0174, 0.9799]], "relaxed_in": "r²SCAN+U (U = 2.7 eV on Mo)", "starting_structure": "a guess, made by putting other elements into another crystal's structure, and relaxing or resizing it with learned potentials"}, "values": {"filled_shells": {"Ba 5p": {"electrons_per_atom": 5.8, "centre_eV": -12.25, "lower_mark_eV": -12.8, "upper_mark_eV": -11.1}, "Mo 4d": {"electrons_per_atom": 3.5, "centre_eV": -4.91, "lower_mark_eV": -6.0, "upper_mark_eV": -1.0}, "O 2p": {"electrons_per_atom": 5.0, "centre_eV": -3.31, "lower_mark_eV": -5.4, "upper_mark_eV": -1.7}}, "shares_within_0.3_eV_of_the_valence_band_top_percent": {"Mo 4d": 45, "O 2p": 44, "Ba 5d": 7, "the rest": 4}, "shares_within_0.3_eV_of_the_conduction_band_bottom_percent": {"Mo 4d": 62, "O 2p": 26, "Ba 5d": 8, "the rest": 4}, "shares_of_the_highest_filled_state_percent": {"Mo 4d": 46, "O 2p": 46, "Ba 5d": 5, "the rest": 4}, "shares_of_the_lowest_empty_state_percent": {"Mo 4d": 62, "O 2p": 24, "Ba 5d": 9, "the rest": 5}}, "ground_state": {"method": "r²SCAN+U", "program": "our DFT code", "energy_above_hull_meV_per_atom": 30, "magnetic_order": "antiferromagnetic"}, "notes_on_the_results": {"notes": ["The highest energy at which Ba 5p holds most of the states is −11.38 eV, and the next band begins 5.15 eV above that.", "The remaining notes are on the crystal's structure and ground state.", "The electrons with a U may settle in several states, and this is the lowest that a search found in this cell.", "A U works against bonds between atoms of Mo or W, and favours moments in their place: in our tests with r²SCAN, it removed the pairs of MoO₂'s measured structure, and took the real La₂Mo₂O₇ from 9 to 67 meV per atom above the hull. Here such atoms have moments and lie near enough to bond, so those moments, the structure and any gap may be false, and the crystal may seem more stable than it is."]}, "run_times": {"this_property": ["Our DFT code, r²SCAN+U single point with density of states, 2 runs (68 atoms, 36 k-points, 216-point k-mesh for the density of states, spin-polarised): 43 to 46 min each on 16 vCPUs (AMD EPYC).", "Of these, the runs added for the analysis of the shells (methods run: r²SCAN+U) used 11 vCPU-hours.", "Of these, the runs added for the analysis of the band edges (methods run: r²SCAN+U) used 12 vCPU-hours.", "A calculation may also rest on runs that weren't added for it."]}}